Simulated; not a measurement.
{"formula": "CaMg9Ga3", "space_group": "C2/m", "property": "optical response and colour of a metal", "method": {"name": "r²SCAN", "program": "dft", "known_error": "In our tests on 21 metals, its reflectance near 633 nm missed the measured one by 4 percentage points in the median, but by 19 to 28 in copper, TiN and AuAl₂, and in an earlier test by 38 in VN."}, "notes": ["The spectrum is that of independent particles, without local fields or spin–orbit coupling. The free electrons' damping isn't calculated, but taken as 0.1 eV. The transitions between bands are smeared by 0.1 eV, and their lifetimes, which would smooth peaks and dips, are left out.", "A reflectance is a flat surface's at normal incidence, and the colour is that of its mirror reflection in daylight. They and ε are means over polarisations. The film is free-standing and has that mean ε, and the sunlight is AM1.5G. The sphere is far smaller than the wavelength, and a value for a range is a mean over photon energy.", "The lowest plasmon is taken as the first energy at which ε₁ rises through zero with an ε₂ under 2, or under 5 if that zero is sharp. The strongest peak of energy loss can lie far higher. Over 8 eV ε₁ often grazes zero, so the plasmon can be many eV wide, and another zero could have counted. Its energy hasn't been tested against measurement."], "values": {"unscreened_plasma_energy_of_free_electrons_eV": 5.25, "least_unscreened_plasma_energy_over_polarisations_eV": 4.59, "polarisation_of_plasmon_and_onset": "in the direction in which the crystal conducts best", "lowest_plasmon_eV": 11.76, "interband_onset_eV": null, "reflectance_percent": {"450 nm": 78, "550 nm": 78, "633 nm": 78, "650 nm": 79}, "permittivity_at_633_nm": {"ε1": -23, "ε2": 20}, "interband_ε2": {"0.5 eV": 129, "0.75 eV": 91, "1 eV": 61, "1.25 eV": 44, "1.5 eV": 33, "2 eV": 19, "3 eV": 7.3, "5 eV": 1.9}, "plasmonic_quality_−ε1/ε2_at_633_nm": 1.2, "colour_CIELAB": {"L*": 91, "a*": 0, "b*": 0, "C*": 0}, "sunlight_absorbed_by_an_opaque_piece_percent": 20, "daylight_through_a_10_nm_film_percent": 19, "width_of_hyperbolic_range_eV": 0.0, "absorption_of_a_small_sphere_in_water_um2_per_um3": {"400 to 700 nm": 9.5, "700 to 1350 nm": 2.2}, "mean_interband_ε2_from_800_to_2500_nm": 67}, "structure": {"cell": {"a": 5.679, "b": 14.098, "c": 7.533, "beta": 110.98}, "sites": [["Ca", "2a", 0, 0, 0], ["Mg", "2c", 0, 0, 0.5], ["Mg", "8j", 0.1003, 0.3905, 0.2119], ["Mg", "8j", 0.1686, 0.1782, 0.3448], ["Ga", "2d", 0, 0.5, 0.5], ["Ga", "4e", 0.25, 0.25, 0]], "relaxed_in": "r²SCAN", "starting_structure": "a calculated one from the Alexandria database"}, "ground_state": {"method": "r²SCAN", "program": "dft", "energy_above_hull_meV_per_atom": 44, "magnetic_order": "none"}, "notes_on_the_results": {"notes": ["The free electrons' plasma energy is 5.25 eV (6.3 along a, 4.7 perpendicular to the ab plane and 4.6 along b). The plasmon is given for light polarised in the direction in which the crystal conducts best. With the transitions between bands, the lowest plasmon lies at 11.76 eV, where that polarisation's ε₁ rises through zero and ε₂, with the free electrons' part, is 0.07.", "For light polarised in the direction in which the crystal conducts best, the ε₂ of the transitions between bands is already over 1 at 0.3 eV, the lowest energy that is looked at, so no onset is given. A clear window, in which it stays under 1 just above the plasmon, is looked for only where the plasmon lies under 5 eV.", "The absorption of a small sphere of it in water has no strong, clear peak between 0.5 and 5 eV, but rises to 202 μm² per μm³ by 5 eV. The sphere's plasmon needs ε₁ near −3.5 and a small ε₂."]}, "run_times": {"this_property": ["r²SCAN single point with independent-particle optics (13 atoms, 240 k-points, 156 bands, k·p interpolation between the k-points): 74 s on 16 vCPUs (AMD EPYC)."]}}